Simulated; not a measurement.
{"formula": "NaDySeS", "space_group": "R3m", "property": "refractive index and optical absorption", "method": {"name": "r²SCAN by independent particles, moved to HSE06's gap, without excitons, local fields, phonons or spin–orbit coupling", "program": "our DFT code", "known_error": "We have no test with 4f electrons held in the core, and in our tests on 54 other crystals with direct gaps over 1.2 eV, it missed the refractive index measured below the gap by 3% on average."}, "notes": ["The 4f electrons of Dy are held in the core, so every transition from or to them is missing, and the real crystal can absorb light below these onsets.", "The onsets share the error of HSE06's gap. In our tests on six semiconductors with 4f electrons in the core, HSE06's gap was narrower than the measured one, mostly an edge of absorption, by 0.35 eV on average and by up to 0.6.", "Coordinates of k are in the reciprocal axes of the conventional cell.", "The remaining notes are on the crystal's structure and ground state.", "Dy is calculated as trivalent, with its 4f electrons held in the core, so their moment and levels are left out. Its PAW file is pslibrary's, regenerated with an added f projector that was set by agreement with VASP.", "The gap in r²SCAN is usually too narrow, but the 4f levels that are left out, above all Pr's and Tb's, can really lie inside a wide gap, and make the real one narrower still."], "structure": {"cell": {"a": 4.044, "c": 20.324}, "sites": [["Na", "3a", 0, 0, 0], ["Dy", "3a", 0, 0, 0.4942], ["Se", "3a", 0, 0, 0.2416], ["S", "3a", 0, 0, 0.7554]], "relaxed_in": "r²SCAN", "starting_structure": "a calculated one from the Alexandria database"}, "values": {"refractive_index_at_long_wavelengths": 2.28, "electronic_permittivity": 5.22, "refractive_index_at_589_nm": 2.41, "refractive_index_at_589_nm_by_polarisation": {"across c": 2.47, "along c": 2.3}, "birefringence_at_long_wavelengths": 0.125, "birefringence_at_589_nm": 0.164, "abbe_number": 13, "onset_of_direct_absorption_at_1_per_μm_eV": 3.74, "onset_above_band_gap_eV": 0.93, "onset_of_direct_absorption_at_10_per_μm_eV": 3.84, "direct_absorption_at_589_nm_per_μm": 0, "efficiency_of_an_ideal_solar_cell_0.5_μm_thick_by_direct_absorption_percent": 0.3}, "ground_state": {"method": "r²SCAN", "program": "our DFT code", "energy_above_hull_meV_per_atom": 5, "magnetic_order_without_4f_moments": "none"}, "notes_on_the_results": {"notes": ["Every transition is moved up by 0.54 eV, which makes the least direct gap 3.74 eV, as in HSE06. The band gap in HSE06 is 2.82 eV, and without phonons nothing is absorbed between the two.", "The transition across r²SCAN's least direct gap, at the zone-boundary point k = (0, 0.5, 1), is allowed: its Kane energy 2|p|²/m is 2.25 eV, as a mean over polarisations (3.4 across c and 0.00 along c).", "Some polarisation reaches 1 per μm at 3.74 eV, and at 3.85 eV all of them do, a spread of 0.11 eV. By axis, it is first reached at 3.74 eV across c and 3.85 eV along c.", "Up to 11 eV, the mean ε₂, smoothed by 0.1 eV, has peaks of 10 at 4.3 eV, 9.3 at 6.9 eV and 8.6 at 7.6 eV.", "Sunlight (AM1.5G) offers 3.0 mA/cm² above the band gap of 2.82 eV, of which a film 500 nm thick on a mirror, with no reflection at its front, absorbs 0.1 by direct transitions. With only the radiative loss of a perfect absorber with that gap, a film's efficiency would be 0.3%. With so indirect a gap a real film also absorbs with a phonon's help, as silicon does, and could be far more efficient."]}, "run_times": {"this_property": ["Our DFT code, HSE06 single point with band energies (4 atoms, 108 k-points, bands at 2 k-points): 15 s on 16 vCPUs (AMD EPYC).", "Our DFT code, r²SCAN single point with independent-particle optics (4 atoms, 196 k-points, 45 bands, k·p interpolation between the k-points): 45 s on 4 vCPUs (Intel Xeon).", "Our DFT code, r²SCAN single point with independent-particle optics (4 atoms, 196 k-points, 1 k-point for the optics, 14 empty bands): 13 s on 4 vCPUs (Intel Xeon).", "Together these used 7.9 vCPU-minutes."]}}